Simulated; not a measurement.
{"material": "Pm-3m HoMg(110) on P6₃/mmc La(0001)", "family": "joints between two conductors", "design": {"substrate": "La", "film": "HoMg", "fit": 1}, "method": "One abrupt interface between two stoichiometric slabs in vacuum, at 0 K, with the film strained to the substrate. Indices are on the axes of each space group's standard setting. Each crystal was relaxed beforehand in r²SCAN+rVV10 in VASP. The learned potential PET-MAD ranked its faces and endings, and with D3 chose the arrangement, and but for magnetic metals and some other magnets set the film's thinning and inner displacements and each slab's far face, which DFT holds as they are. r²SCAN+rVV10 in our DFT code (PAW, 480 eV, dipole correction) relaxed up to 6 Å on each side of the interface, and the same atoms of each slab alone, for up to three pairs of endings. The values are those of the pair with the highest work of separation less the cost of its two cuts, which is the potential's less what the bare slabs gain in DFT.", "check_against_measurements": {"summary": "The works were compared with published values for 30 pairs. The 6 pairs of solid elements, whose values rest on estimated surface energies, were 0.27 J/m² off (root mean square), but the 24 of a metal on a carbide, nitride or boride, mostly measured as liquid drops and then raised by 28% (the median by which the solid metals' calculated surface energies exceed their liquids' measured surface tensions), were 1.3 J/m² too high on average, and their differences hardly beat predicting none (1.15 against 1.26 J/m²). The work functions of 41 faces, nearly all of elements, were 0.31 eV off, and 0.11 eV too low on average. Works between other compounds, and the distance, are unchecked. About a fifth of the library was added after this comparison: most of its magnets, ordered alloys and semimetals, every crystal of over 24 atoms, and those with Pr, Nd or a noble gas.", "properties": {"work of separation": {"bar": "missed, with an error in a change of 1.18 J/m², against a bar of 0.45 and 1.44 for predicting no change", "least_change_taken_as_resolved": "1.45 J/m²"}, "contact potential": {"bar": "missed, with an error in a change of 0.41 eV, against a bar of 0.30 and 0.82 for predicting no change", "least_change_taken_as_resolved": "0.45 eV"}}}, "known_limit": "Where our DFT code holds a lanthanide's 4f shell in the core, it uses pslibrary's PAW files with an added f projector. That projector was set by agreement with VASP, so a repeat in VASP isn't wholly independent.", "warnings": ["The 4f electrons of Ho are held in the core, as for a trivalent atom, by pslibrary's PAW files with an added f projector that was set by agreement with VASP.", "Nothing tests how far the two crystals would react in time, or whether this interface could be grown. Other faces, endings or oxygen contents can give very different values."], "caution": "Some of these results are doubtful; see the notes after them.", "substrate": {"formula": "La", "space_group": "P6_3/mmc", "lattice_lengths_A": [3.75, 3.75, 11.956], "face": "(0001)", "cells_in_the_ending": 1, "outer_planes_before_relaxing": "La, La at 3.0 Å", "bare_work_function_eV": 3.36}, "film": {"formula": "HoMg", "space_group": "Pm-3m", "lattice_lengths_A": [3.764, 3.764, 3.764], "face": "(110)", "cells_in_the_ending": 1, "outer_planes_before_relaxing": "HoMg, HoMg at 2.7 Å", "on_the_relaxed_bare_face": "each element's outermost atom lies at a depth of 0.0 Å for Mg and 0.2 Å for Ho", "note": "The lattice lengths are the unstrained crystal's, and the bare levels the strained film's.", "bare_work_function_eV": 3.74}, "fit": "6 cells of HoMg(110) on 10 of La(0001), with [1-11] along [1-100], in 121.8 Å² and 100 atoms; the film is strained by +1.7% and −0.4% in the plane and −0.3% along its normal", "values": {"work_of_separation_J_per_m2": 1.77, "shortest_distance_across_A": 3.24, "contact_potential_eV": 0.38}, "standard_errors": {}, "definitions": {"work_of_separation_J_per_m2": "The energy to part the interface into two relaxed slabs, with the film still strained.", "shortest_distance_across_A": "The shortest distance between an atom of the substrate and one of the film.", "contact_potential_eV": "The film's work function less the substrate's, on the bare faces that join."}, "search": ["the learned potential PET-MAD, with D3's dispersion, relaxed 32 placings, and has a work of separation of 1.72 J/m² for this one", "La ends, before relaxing and in one cell of its face, in La, La at 3.0 Å", "HoMg ends, before relaxing and in one cell of its face, in HoMg, HoMg at 2.7 Å", "the potential has no spin, and was given Y in place of Ho"], "other_endings": [], "bonding": "shortest distance across 3.24 Å (Mg–La, the film's atom first); contacts within 1.17 times their covalent radii and 0.7 Å of both atoms' shortest: Mg–La 12.3 per nm² at 3.24–3.87 Å, Ho–La 10.7 per nm² at 3.29–3.95 Å", "structure": {"cell_A": [[0.0, 6.496, 0.0], [-18.751, 0.0, 0.0], [0.0, 0.0, 35.84]], "symbols": "La La La La La La La La La La La La La La La La La La La La La La La La La La La La La La La La La La La La La La La La Ho Mg Ho Mg Ho Mg Ho Mg Ho Mg Ho Mg Ho Mg Ho Mg Ho Mg Ho Mg Ho Mg Ho Mg Ho Mg Ho Mg Ho Mg Ho Mg Ho Mg Ho Mg Ho Mg Ho Mg Ho Mg Ho Mg Ho Mg Ho Mg Ho Mg Ho Mg Ho Mg Ho Mg Ho Mg Ho Mg", "substrate_atoms": 40, "positions_from_the_learned_potential_A": [[-15.0, 2.16, 6.73], [-14.99, 6.48, 9.5], [-13.24, 1.08, 12.65], [-15.42, 0.57, 15.58], [-16.87, 5.41, 6.73], [-16.86, 3.24, 9.5], [-15.2, 4.47, 12.7], [-17.52, 3.56, 15.39], [-11.25, 2.16, 6.73], [-11.24, 6.48, 9.5], [-9.32, 1.23, 12.71], [-11.65, 0.08, 15.36], [-13.12, 5.41, 6.73], [-13.11, 3.24, 9.5], [-11.33, 4.34, 12.71], [-13.47, 3.56, 15.28], [-7.5, 2.16, 6.73], [-7.49, 6.48, 9.5], [-5.52, 1.17, 12.71], [-7.57, 6.37, 15.37], [-9.37, 5.41, 6.73], [-9.36, 3.24, 9.5], [-7.77, 4.34, 12.54], [-9.66, 3.32, 15.62], [-3.75, 2.16, 6.73], [-3.74, 6.48, 9.5], [-2.05, 1.13, 12.44], [-3.63, 5.85, 15.51], [-5.62, 5.41, 6.73], [-5.61, 3.24, 9.5], [-4.12, 4.42, 12.63], [-6.24, 2.89, 15.38], [-18.75, 2.16, 6.73], [-18.74, 6.48, 9.5], [-16.95, 1.19, 12.68], [-0.05, 0.05, 15.34], [-1.87, 5.41, 6.73], [-1.86, 3.24, 9.5], [-0.36, 4.35, 12.55], [-2.53, 2.7, 15.26], [-17.25, 5.39, 28.95], [-17.25, 2.14, 29.11], [-15.69, 1.06, 26.44], [-0.06, 6.48, 26.35], [-17.25, 5.39, 23.72], [-17.25, 2.14, 23.72], [-15.67, 1.0, 21.01], [-0.05, 6.49, 21.0], [-17.09, 5.33, 18.45], [-17.36, 2.02, 18.32], [-1.63, 1.06, 28.95], [-1.63, 4.31, 29.11], [-0.06, 3.23, 26.44], [-3.18, 2.14, 26.35], [-1.62, 1.06, 23.72], [-1.62, 4.31, 23.72], [-0.08, 3.24, 21.0], [-3.22, 2.2, 21.06], [-1.73, 1.08, 18.38], [-1.41, 4.36, 18.1], [-7.88, 5.39, 28.95], [-7.88, 2.14, 29.11], [-6.31, 1.06, 26.44], [-9.43, 6.48, 26.35], [-7.87, 5.39, 23.72], [-7.87, 2.14, 23.72], [-6.33, 1.07, 21.06], [-9.43, 6.49, 21.09], [-7.97, 5.27, 18.47], [-7.75, 2.05, 18.33], [-4.75, 3.22, 28.95], [-4.75, 6.47, 29.11], [-3.19, 5.39, 26.44], [-6.31, 4.31, 26.35], [-4.75, 3.23, 23.72], [-4.75, 6.47, 23.72], [-3.18, 5.45, 20.95], [-6.3, 4.31, 21.08], [-4.63, 3.53, 18.37], [-5.03, 0.34, 18.24], [-11.0, 1.06, 28.95], [-11.0, 4.31, 29.11], [-9.44, 3.23, 26.44], [-12.56, 2.14, 26.35], [-11.0, 1.06, 23.72], [-11.0, 4.31, 23.72], [-9.45, 3.24, 21.01], [-12.55, 2.13, 21.11], [-10.91, 1.19, 18.47], [-11.22, 4.44, 18.33], [-14.13, 3.22, 28.95], [-14.13, 6.47, 29.11], [-12.56, 5.39, 26.44], [-15.68, 4.31, 26.35], [-14.12, 3.23, 23.72], [-14.12, 6.47, 23.72], [-12.56, 5.38, 21.09], [-15.67, 4.25, 21.12], [-14.21, 2.99, 18.49], [-13.86, 6.24, 18.32]], "relaxed_positions_A": [[-15.0, 2.16, 6.73], [-14.99, 6.48, 9.5], [-13.28, 1.17, 12.53], [-15.34, 0.37, 15.64], [-16.87, 5.41, 6.73], [-16.86, 3.24, 9.5], [-15.11, 4.46, 12.54], [-17.07, 3.43, 15.39], [-11.25, 2.16, 6.73], [-11.24, 6.48, 9.5], [-9.51, 1.14, 12.55], [-11.6, 0.04, 15.47], [-13.12, 5.41, 6.73], [-13.11, 3.24, 9.5], [-11.3, 4.37, 12.51], [-13.26, 3.36, 15.42], [-7.5, 2.16, 6.73], [-7.49, 6.48, 9.5], [-5.68, 1.06, 12.59], [-7.66, 6.42, 15.43], [-9.37, 5.41, 6.73], [-9.36, 3.24, 9.5], [-7.61, 4.41, 12.51], [-9.48, 3.24, 15.64], [-3.75, 2.16, 6.73], [-3.74, 6.48, 9.5], [-1.97, 1.1, 12.47], [-3.6, 5.97, 15.58], [-5.62, 5.41, 6.73], [-5.61, 3.24, 9.5], [-3.88, 4.3, 12.49], [-5.96, 3.18, 15.44], [-18.75, 2.16, 6.73], [-18.74, 6.48, 9.5], [-16.99, 1.15, 12.5], [-0.11, 0.09, 15.42], [-1.87, 5.41, 6.73], [-1.86, 3.24, 9.5], [-0.21, 4.38, 12.57], [-2.3, 2.79, 15.39], [-17.23, 5.41, 28.97], [-17.23, 2.16, 29.13], [-15.67, 1.08, 26.46], [-0.04, 6.49, 26.37], [-17.23, 5.41, 23.74], [-17.23, 2.16, 23.74], [-15.64, 1.0, 21.04], [-0.02, 6.51, 21.04], [-17.06, 5.36, 18.49], [-17.35, 2.03, 18.4], [-1.61, 1.08, 28.97], [-1.6, 4.33, 29.13], [-0.04, 3.24, 26.46], [-3.16, 2.16, 26.37], [-1.6, 1.08, 23.74], [-1.6, 4.33, 23.74], [-0.05, 3.26, 21.06], [-3.2, 2.24, 21.13], [-1.73, 1.13, 18.49], [-1.41, 4.43, 18.26], [-7.86, 5.41, 28.97], [-7.85, 2.16, 29.13], [-6.29, 1.08, 26.46], [-9.41, 6.49, 26.37], [-7.85, 5.41, 23.74], [-7.85, 2.16, 23.74], [-6.31, 1.1, 21.13], [-9.42, 6.51, 21.15], [-7.96, 5.31, 18.57], [-7.68, 2.1, 18.39], [-4.73, 3.24, 28.97], [-4.73, 6.49, 29.13], [-3.17, 5.41, 26.46], [-6.29, 4.33, 26.37], [-4.72, 3.24, 23.74], [-4.72, 6.49, 23.74], [-3.16, 5.5, 21.0], [-6.28, 4.34, 21.14], [-4.6, 3.54, 18.51], [-5.01, 0.31, 18.37], [-10.98, 1.08, 28.97], [-10.98, 4.33, 29.13], [-9.42, 3.24, 26.46], [-12.54, 2.16, 26.37], [-10.98, 1.08, 23.74], [-10.98, 4.33, 23.74], [-9.42, 3.25, 21.04], [-12.53, 2.12, 21.14], [-10.86, 1.23, 18.54], [-11.15, 4.44, 18.38], [-14.11, 3.24, 28.97], [-14.11, 6.49, 29.13], [-12.54, 5.41, 26.46], [-15.66, 4.33, 26.37], [-14.1, 3.24, 23.74], [-14.1, 6.49, 23.74], [-12.51, 5.36, 21.15], [-15.64, 4.26, 21.15], [-14.2, 3.0, 18.55], [-13.82, 6.26, 18.44]], "largest_force_eV_per_A": 0.127}, "notes_on_the_results": {"warnings": ["Relaxation hadn't settled in the joined cell (0.13 eV/Å)."]}, "run_times": ["structure search with the learned potential PET-MAD and D3 (100 atoms): 120 s on 16 vCPUs (AMD EPYC).", "r²SCAN+rVV10 relaxation of a slab in our DFT code, 4 runs (40 to 100 atoms): 268 to 5,158 s each on 16 vCPUs (AMD EPYC, Intel Xeon).", "r²SCAN+rVV10 single point of a slab in our DFT code, 2 runs (40 to 100 atoms): 192 to 2,720 s each on 16 vCPUs (Intel Xeon).", "r²SCAN+rVV10 relaxation of a slab in our DFT code (60 atoms): 158 s on 16 vCPUs (Intel Xeon).", "r²SCAN+rVV10 single point of a slab in our DFT code (60 atoms): 196 s on 16 vCPUs (Intel Xeon)."]}